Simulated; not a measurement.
{"formula": "Rb2PdSe16", "space_group": "P-4b2", "property": "band gap under pressure", "method": {"name": "r²SCAN+rVV10, from cells of slightly less and more volume with the shape and atoms relaxed, at 0 K", "program": "dft", "known_error": "In our tests of r²SCAN on nine mostly stiff crystals without moments, the gap's dE/d ln V was on average 1.0 eV from the measured one and its dE/dP 7 meV per GPa, though a soft crystal's error per GPa can be many times that."}, "notes": ["The remaining notes are on the crystal's structure and ground state.", "The gap in r²SCAN+rVV10 is typically 20 to 30% too narrow, by our tests."], "caution": "Some of these results are doubtful; see the notes after them.", "structure": {"cell": {"a": 12.687, "c": 6.873}, "sites": [["Rb", "2a", 0, 0, 0], ["Rb", "2d", 0, 0.5, 0.5], ["Pd", "2b", 0, 0, 0.5], ["Se", "8i", 0.0346, 0.1886, 0.4667], ["Se", "8i", 0.0777, 0.6923, 0.09], ["Se", "8i", 0.0813, 0.3062, 0.9079], ["Se", "8i", 0.2016, 0.7875, 0.6316]], "relaxed_in": "r²SCAN+rVV10", "starting_structure": "a calculated one from the Materials Project"}, "values": {"gap_slope_with_pressure_meV_per_GPa": 32.7, "gap_slope_with_log_volume_eV": -0.67, "least_direct_gap_slope_with_log_volume_eV": -0.24, "hydrostatic_bulk_modulus_GPa": 20.4}, "ground_state": {"method": "r²SCAN+rVV10", "program": "dft", "energy_above_hull_meV_per_atom": 0, "band_gap_eV": 1.1, "magnetic_order": "none"}, "notes_on_the_results": {"notes": ["With 2% less and more volume (steps of 0.02 in ln V), and the shape and atoms relaxed, the pressure changes by +0.43 and −0.38 GPa, which is a bulk modulus of 20.4 GPa. Each 1% of volume changes a by 0.28% and c by 0.44%.", "The r²SCAN+rVV10 gap changes by +12 meV when squeezed and by −14 meV when stretched, so dE/d ln V is −0.67 eV and dE/dP is 32.7 meV per GPa.", "The least direct gap changes by +4 meV when squeezed and by −6 meV when stretched, so its dE/d ln V is −0.24 eV and its dE/dP is 12.0 meV per GPa.", "A slope of under 1 eV in the volume is within the method's error, so even its sign is unsure."]}, "run_times": {"this_property": ["r²SCAN+rVV10 relaxation in a fixed cell, 5 runs (38 atoms, 54 k-points): from 93 s (3 steps) to 4.1 min (5 steps) on 16 vCPUs (Intel Xeon), summing to 13 min.", "r²SCAN+rVV10 single point with band energies, 3 runs (38 atoms, 8 k-points): from 43 s to 76 s (both of those: bands at 18 k-points) on 16 vCPUs (Intel Xeon), summing to 2.8 min.", "Together these used 4.2 vCPU-hours."]}}